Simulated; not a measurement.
{"formula": "Y6GeAs5", "space_group": "C2/m", "property": "electric field gradients and quadrupole couplings", "method": {"name": "r²SCAN", "program": "dft", "known_error": "In our tests on 74 crystals, 83 quadrupole couplings of various elements lay typically 10% from the measured ones, and within 25% four times in five, though small ones can be far off."}, "notes": ["The gradients are for atoms at rest. Vzz is the tensor's principal value of largest size. A coupling is the size of eQVzz/h, for the isotope's tabulated quadrupole moment Q (Stone, IAEA, INDC(NDS)-0833, 2021). A site's number counts its element's sites in the structure's order."], "caution": "Some of these results are doubtful; see the notes after them.", "structure": {"cell": {"a": 7.145, "b": 12.394, "c": 7.131, "beta": 109.6}, "sites": [["Y", "4i", 0.2512, 0, 0.7494], ["Y", "8j", 0.2494, 0.3325, 0.7503], ["Ge", "2a", 0, 0, 0], ["As", "2d", 0, 0.5, 0.5], ["As", "4g", 0, 0.3336, 0], ["As", "4h", 0, 0.1671, 0.5]], "relaxed_in": "r²SCAN", "starting_structure": "a calculated one from the Alexandria database"}, "values": {"sites": {"Y1": {"Vzz_1e21_V_per_m2": -0.55, "asymmetry": 0.0}, "Y2": {"Vzz_1e21_V_per_m2": -0.52, "asymmetry": 0.04}, "Ge": {"Vzz_1e21_V_per_m2": 1.67, "asymmetry": 0.11, "isotope": "73Ge", "quadrupole_coupling_size_MHz": 7.93, "highest_NQR_line_MHz": 1.32}, "As1": {"Vzz_1e21_V_per_m2": 1.29, "asymmetry": 0.32, "Vzz_axis": "at 80° to its shortest bond (to Y)", "isotope": "75As", "quadrupole_coupling_size_MHz": 9.71, "highest_NQR_line_MHz": 4.93}, "As2": {"Vzz_1e21_V_per_m2": -0.58, "asymmetry": 0.06, "Vzz_axis": "at 53° to its shortest bond (to Y)", "isotope": "75As", "quadrupole_coupling_size_MHz": 4.35, "highest_NQR_line_MHz": 2.18}, "As3": {"Vzz_1e21_V_per_m2": -0.54, "asymmetry": 0.97, "isotope": "75As", "quadrupole_coupling_size_MHz": 4.07, "highest_NQR_line_MHz": 2.33}}}, "ground_state": {"method": "r²SCAN", "program": "dft", "energy_above_hull_meV_per_atom": 49, "magnetic_order": "none"}, "notes_on_the_results": {"notes": ["At As3, a coarser mesh of k-points changes the gradient by 6%.", "By Löwdin's projections, As1's p orbital along the axis of Vzz holds 1.34 electrons, and the two across it 1.36 each on average; As2's p orbital along the axis of Vzz holds 1.36 electrons, and the two across it 1.35 each on average; As3's p orbital along the axis of Vzz holds 1.36 electrons, and the two across it 1.35 each on average. These counts move charge from anions to cations, so they compare only between sites with like neighbours, and to about 0.03 electron. In our tests an imbalance of under 0.2 electron followed the gradient poorly.", "At Y1, Y2 and Ge, a coarser mesh of k-points may change the gradient by up to a quarter, or by 0.04 × 10²¹ V/m² where it is small.", "Where the asymmetry is near 1, Vzz's sign and axis say little."]}, "run_times": {"this_property": ["r²SCAN single point with electric field gradients, 2 runs (12 atoms): 12 s (288 k-points) and 26 s (9×9×9 k-mesh) on 16 vCPUs.", "r²SCAN single point (12 atoms, 288 k-points): 19 s on 16 vCPUs (AMD EPYC).", "Together these used 15 vCPU-minutes."]}}